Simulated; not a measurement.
{"property": "adsorption energy", "adsorbate": "H2Se", "adsorbate_name": "hydrogen selenide", "adsorbate_formula": "H2Se", "surface": "bare W(110)", "series": ["Adsorption of the hydrides of Ge, As, Se and Br on bare W(110), changing the element", "Adsorption of the hydrides of group 16 on bare W(110), changing the element", "Adsorption of H2Se on the close-packed faces of bare metals, changing the metal", "Adsorption of H2Se on the metals, nitrides and oxides that meet in selective deposition, changing the surface"], "definition": "The energy of the slab with one adsorbate, less those of the relaxed clean slab and the free adsorbate, so that a negative one means binding. It has no zero-point, thermal or spin–orbit term.", "method": "Plane-wave PAW DFT, with a dipole correction and Gaussian smearing of 0.2 eV, extrapolated to none. r²SCAN+rVV10 relaxed the slabs at a cutoff of 570 eV with a Γ-centred 3×3 mesh. rev-vdW-DF2, vdW-DF2 and RPBE each relaxed the lowest structure and its references again, with no search of its own (so a looser form may be lower in it) and with the slab scaled to its own lattice, at 510 eV (570 for vdW-DF2). The free adsorbate is in a box, at Γ with 0.01 eV of smearing. The DFT code's cutoffs are the middle of a smooth edge, and its single points have its search for lower electronic states. The slab's runs have no spin.", "slab": "The slab was cut from the bulk crystal, with 4 atomic layers. The lowest 2 are held at the bulk's places. Its cell has 64 W, and one adsorbate on one side, which is 0.88 per nm².", "search": "The learned potential PET-MAD with D3 and another learned potential proposed poses from 208 starts and 24 further moves. DFT took a few steps in 11 trials, and went on to relax 6. The search was for the whole molecule, and didn't look for its reactions, whose products may lie much lower. Starts were put in contact, so a barrier may lie between the gas and a structure here.", "known_errors": "Against 16 measured energies of NH₃ and small organic molecules on Cu, Ag, Au and Pt, r²SCAN+rVV10 failed our check. It missed them by 0.22 eV on average (31% of their mean), always binding too strongly, and changes between like cases by 0.22 eV (42%). The other methods' errors in the energies were 11% in rev-vdW-DF2, 34% in vdW-DF2 and 55% in RPBE (4 cases). None of those adsorbates had Se. Against the RPA on its own structures, on Cu, Ru, Mo and TiN, r²SCAN+rVV10 bound molecules more strongly by 0.42 eV on average (44%, in 38 cases), and atoms and radicals by 0.45 eV (12%, in 17). rev-vdW-DF2 did so by 21% and 13%. In 70 random cases, two searches that were at least as thorough as this one differed by over 0.05 eV in five (by up to 1.2 eV, or about 50%), and in a sixth only one of them found a minimum with the molecule whole. So a lower structure is missed in a few per cent or more. In 25 cases, 1.3 to 2 times the area moved the energy by 0.02 eV on average (1%), and 0.19 at most. On ten metallic faces two more held layers moved CO's and O's energies by 0.06 eV on average (2%), and by 0.13 at most.", "adsorption_energy_eV": {"r²SCAN+rVV10": -1.22, "rev-vdW-DF2": -1.04, "vdW-DF2": -0.59, "RPBE": -0.51}, "agreement": "The 4 functionals agree on the sign. They span 0.71 eV, or 58% of r²SCAN+rVV10's value.", "lower_product_from_another_start": {"about": "So in r²SCAN+rVV10 the whole adsorbate is at best metastable. The barrier to this wasn't calculated and may be high, and other products may lie lower.", "binding": "It is split into Se (bonded to the surface's W) and 2 × H (bonded to the surface's W). Within the adsorbate 2 Se–H bonds opened.", "energy_from_the_same_zero_eV": {"r²SCAN+rVV10": -5.45, "rev-vdW-DF2": -4.89, "vdW-DF2": -4.0, "RPBE": -4.3}}, "log10_of_the_desorption_rate_per_s": {"about": "Only an estimate, which takes the binding energy for the barrier. Its prefactor of 1e15 per second is assumed, and could be off by two or three powers of ten. Each 0.1 eV of error in the energy is about another, and r²SCAN+rVV10 mostly binds too strongly, so the true rate is probably higher, and may lie outside the range. A reaction may come first.", "150 °C": {"r²SCAN+rVV10": 0, "range_over_the_functionals": [0, 9]}, "300 °C": {"r²SCAN+rVV10": 4, "range_over_the_functionals": [4, 11]}}, "in_r²SCAN+rVV10": {"geometry": {"about": "A bond here is a distance within 0.4 Å of the sum of two covalent radii, or 0.3 Å with H.", "binding": "Its Se is bonded to 2 W of the surface.", "bonds_to_the_surface": {"adsorbate Se (which had bonds to 2 H) to surface W": {"ang": [2.58, 2.58], "bond_index_ICOBI": [0.41, 0.41]}}, "height_of_its_lowest_Se_over_the_outermost_W_ang": 2.21, "its_most_changed_bonds_free_and_adsorbed_ang": {"Se–H": [[1.463, 1.498], [1.463, 1.497]]}, "angles_free_and_adsorbed_deg": {"at its bonded Se": [[90.7], [94.1]]}, "largest_move_in_the_slab_but_for_H_ang": {"W": 0.07}, "shortest_distance_to_its_periodic_images_ang": 8.88}, "parts_of_the_energy_eV": {"straining_the_slab": 0.09, "straining_the_adsorbate": 0.03, "joining_the_two_in_those_shapes": -1.34}, "rVV10's_term_within_the_whole_eV": -0.28, "bader_charges_e": {"net_on_the_adsorbate's_atoms": -0.14, "at_its_closest_bonds_before_and_after": {"adsorbate Se (which had bonds to 2 H)": [0.15, -0.02], "surface W": [-0.06, 0.07]}}, "dipole_of_the_free_adsorbate_debye": 0.66, "work_function_clean_and_covered_eV": [4.99, 4.33], "d_band_centre_of_the_clean_site_from_the_fermi_level_eV": {"W": 0.0}, "vibrations": {"about": "Harmonic and unscaled. The slab is fixed but for atoms bonded to the adsorbate (unless 6.5 or more times as heavy as their partner), so some modes are partly the slab's. The zero-point change is with all of it fixed. The adsorbed list has only modes with over 12% of their kinetic energy on the adsorbate. Modes against the surface are rough, and those under 100 cm⁻¹ aren't listed.", "free_per_cm": [2440, 2426, 1061], "adsorbed_per_cm": [2119, 2098, 1010, 523, 424, 366, 195, 167, 110], "change_of_zero_point_energy_on_adsorption_eV": 0.06}, "other_relaxed_structures": [{"binding": "Its Se is bonded to 1 W of the surface.", "closest_bonds": ["adsorbate Se (which had bonds to 2 H) to surface W, 2.65 Å"], "energy_from_the_same_zero_eV": -1.05}, {"binding": "Its Se is bonded to 4 W of the surface.", "closest_bonds": ["adsorbate Se (which had bonds to 2 H) to surface W, 2.61 Å", "adsorbate Se (which had bonds to 2 H) to surface W, 2.61 Å"], "energy_from_the_same_zero_eV": -1.03}], "structure": {"about": "In Å, from the slab's nearest atom, with z along the outward normal.", "cell_ang": [[10.951, 0.0, 0.0], [-3.65, 10.325, 0.0], [0.0, 0.0, 24.0]], "adsorbate": ["Se -0.48 1.33 2.16", "H -1.53 1.00 3.18", "H 0.57 1.66 3.18"], "nearest_atoms_of_the_slab": ["W 0.00 0.00 0.00", "W -0.97 2.66 0.00", "W 1.82 2.63 -0.08", "W -2.79 0.02 -0.08", "W 2.72 0.05 -0.05", "W -3.69 2.61 -0.05", "W 0.88 1.33 -2.21", "W -1.85 1.33 -2.21", "W 0.89 -2.55 -0.05", "W -1.86 5.20 -0.05"]}}, "as_the_other_functionals_relaxed_it": {"rev-vdW-DF2": {"lattice_longer_by_percent": 0.3, "bond_from_its_Se_to_W_ang": 2.61}, "vdW-DF2": {"lattice_longer_by_percent": 2.7, "binding": "Its Se is bonded to 1 W of the surface.", "bond_from_its_Se_to_W_ang": 2.81}, "RPBE": {"lattice_longer_by_percent": 1.1, "bond_from_its_Se_to_W_ang": 2.63}}, "orbital_levels_from_the_vacuum_eV": {"about": "An empty level within 1.2 eV of the vacuum is left out.", "r²SCAN+rVV10": {"free_adsorbate": {"highest_filled": -6.19}}}, "runs_below": "They are those on the slab with its adsorbate, and any that ran out of memory. The references' had like inputs, and are left out with their warnings. The first steps were stopped after six on purpose, which the DFT code can call a failure.", "run_times": ["relaxations with a learned potential, and not DFT (67 atoms): 18 s on one shared H100.", "search for poses with the learned potential PET-MAD-S 1.6.0 and D3 (67 atoms): 202 s on 16 vCPUs (AMD EPYC).", "r²SCAN+rVV10 first steps from several poses in the DFT code, 4 runs (67 atoms): 462 to 1,531 s each on 8 vCPUs (AMD EPYC).", "r²SCAN+rVV10 relaxation, 3 runs (67 atoms): 100 to 845 s each on 8 vCPUs (AMD EPYC).", "r²SCAN+rVV10 forces at displaced structures, for vibrations, in the DFT code (67 atoms): 2,400 s on 8 vCPUs (AMD EPYC).", "r²SCAN+rVV10 single point, 4 runs (67 atoms): 260 to 542 s each on 8 vCPUs (AMD EPYC).", "rev-vdW-DF2 relaxation, 2 runs (67 atoms): 161 to 246 s each on 8 vCPUs (AMD EPYC, Intel Xeon).", "rev-vdW-DF2 single point, 2 runs (67 atoms): 73 to 97 s each on 8 vCPUs (AMD EPYC).", "vdW-DF2 relaxation, 2 runs (67 atoms): 309 to 1,786 s each on 8 vCPUs (Intel Xeon).", "vdW-DF2 single point, 2 runs (67 atoms): 96 to 319 s each on 8 vCPUs (AMD EPYC, Intel Xeon).", "RPBE relaxation, 2 runs (67 atoms): 183 to 238 s each on 8 vCPUs (Intel Xeon).", "RPBE single point, 2 runs (67 atoms): 71 to 77 s each on 8 vCPUs (AMD EPYC)."]}